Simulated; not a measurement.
{"formula": "TmCrO3", "space_group": "Pnma", "property": "lattice thermal conductivity", "of": {"temperature_K": 600}, "method": {"name": "the phonons' Boltzmann equation with three-phonon, four-phonon and isotope scattering but none by spins, and wave-like tunnelling between branches, on forces from r²SCAN+U", "program": "Our DFT code, phono3py 4.13 and FourPhonon 1.3, with our own scripts for the force constants", "known_error": "In our test of r²SCAN near 300 K on 44 crystals that are bonded in three dimensions, it lay typically 13% above single crystals' measured values and 50% above polycrystals', and one in ten was off by a factor of 2. None of those was a metal or a magnet, or held hydrogen."}, "notes": ["The crystal is taken as perfectly ordered, and any mixing of its elements on one kind of site, as in a solid solution, would usually lower the conductivity, and greatly if their masses differ widely.", "The conductivity is a mean over directions, for the perfect lattice as it is at 0 K, whether or not that survives to this temperature.", "The force constants were fitted to the forces in 70 randomly displaced supercells, with Born charges found by perturbation theory in our DFT code with PBEsol+U, on the crystal as relaxed in that, with a U of 2.8 eV on Cr.", "The forces are those of the antiferromagnetic state that was calculated, at 0 K. Heat that the spins carry is left out, and so is their scattering of phonons. That scattering would lower the lattice's part, above all where the spins are disordered. In our test at 300 K, MnF₂, MnO and MnTe, and NiO and Fe₂O₃ with a U, came out at 0.7 to 1.4 times their measured conductivities, but Cr₂O₃ at 3.4 times.", "The strongest bonds set the cubic forces' share, which says little of a loosely held atom.", "The carriers' medians are weighted by the heat that each mode carries, and that of the free path needn't be the product of the other two. These medians follow whichever modes still carry the heat, so more scattering can raise them.", "Branches are counted from the lowest at each wavevector.", "The phonons' mesh has 315 wavevectors, and a listed mode's share of the heat is that of all its equivalent wavevectors together. The modes nearest Γ also stand for the longer waves that the mesh misses, so their shares, and those of the lowest frequencies, depend on the mesh. The four-phonon rates are sampled at random, so the lifetime and share of a mode that is scattered mostly that way can be far off.", "Tunnelling between branches is in the conductivity, and is left out of the shares of the heat and of the medians.", "The 4f levels of Tm, which scatter phonons and hold heat in a real crystal, are left out.", "An element's sites are numbered in the order in which the structure lists them.", "The heat capacity and the diffusivity too are the vibrations' alone.", "Wavevectors q are in the reciprocal axes of the conventional cell.", "Our tests of these vibrations against measurement had no crystal with a partly filled 4f shell in the core.", "The remaining notes are on the crystal's structure and ground state.", "Tm is calculated as trivalent, with its 4f electrons held in the core, so their moment and levels are left out. Its PAW file is pslibrary's, regenerated with an added f projector that was set by agreement with VASP.", "Tm's empty 4f level may really lie below the conduction band, and narrow the gap.", "In our tests on oxides, the gap in r²SCAN with a U missed measured ones by 0.5 eV on average, and was about as often too wide as too narrow.", "r²SCAN+U can choose the wrong magnetic order, or give one to a crystal that really has none."], "caution": "The crystal's structure or ground state is in some doubt; see the notes after the results.", "values": {"conductivity_W_per_m_K": 4.0, "conductivity_by_axis_W_per_m_K": {"a": 4.4, "b": 3.7, "c": 4.0}, "isotopically_pure_conductivity_W_per_m_K": 4.0, "conductivity_in_100_nm_grains_W_per_m_K": 2.9, "conductivity_by_axis_within_one_100_nm_grain_W_per_m_K": {"a": 3.2, "b": 2.8, "c": 2.9}, "frequency_below_which_heat_is_carried_in_100_nm_grains_cm-1": {"50%": 74, "90%": 315}, "percent_of_heat_by_the_lowest_three_branches_in_100_nm_grains": 63, "lattice_thermal_diffusivity_mm2_per_s": 1.1, "isochoric_heat_capacity_MJ_per_m3_K": 3.6, "heat_carriers": {"median_free_path_nm": 34, "median_speed_km_per_s": 3.1, "median_lifetime_ps": 10.0, "percent_of_heat_capacity_that_carries_half_the_heat": 0.37}, "frequency_below_which_heat_is_carried_cm-1": {"50%": 64, "90%": 282}, "percent_of_heat_by_frequency_cm-1": {"0 to 50": 33, "50 to 100": 42, "100 to 150": 5, "150 to 200": 2, "200 to 250": 4, "250 to 300": 5, "300 to 350": 3, "350 to 400": 1, "over 400": 4}, "percent_of_heat_by_branch": {"1": 25, "2": 21, "3": 28, "4": 2, "5": 1, "6": 0, "7 to 60": 23}, "modes_that_carry_the_most_heat": [{"branch": 3, "at": "q = (1/7, 0, 0)", "equivalent_wavevectors": 2, "frequency_cm-1": 57, "speed_km_per_s": 6.2, "lifetime_ps": 24, "percent_of_heat": 6.3}, {"branch": 3, "at": "q = (0, 0, 1/9)", "equivalent_wavevectors": 2, "frequency_cm-1": 45, "speed_km_per_s": 6.0, "lifetime_ps": 32, "percent_of_heat": 6.2}, {"branch": 3, "at": "q = (1/7, 1/5, 0)", "equivalent_wavevectors": 4, "frequency_cm-1": 79, "speed_km_per_s": 5.4, "lifetime_ps": 11, "percent_of_heat": 3.7}, {"branch": 1, "at": "q = (1/7, 0, 1/9)", "equivalent_wavevectors": 4, "frequency_cm-1": 37, "speed_km_per_s": 3.2, "lifetime_ps": 31, "percent_of_heat": 3.4}, {"branch": 3, "at": "q = (0, 1/5, 0)", "equivalent_wavevectors": 2, "frequency_cm-1": 54, "speed_km_per_s": 5.4, "lifetime_ps": 16, "percent_of_heat": 3.3}, {"branch": 3, "at": "q = (1/7, 0, 1/9)", "equivalent_wavevectors": 4, "frequency_cm-1": 74, "speed_km_per_s": 5.8, "lifetime_ps": 8.4, "percent_of_heat": 3.1}, {"branch": 3, "at": "q = (0, 1/5, 1/9)", "equivalent_wavevectors": 4, "frequency_cm-1": 67, "speed_km_per_s": 5.1, "lifetime_ps": 10, "percent_of_heat": 3.1}, {"branch": 1, "at": "q = (0, 1/5, 0)", "equivalent_wavevectors": 2, "frequency_cm-1": 31, "speed_km_per_s": 3.3, "lifetime_ps": 32, "percent_of_heat": 2.5}], "heat_capacity_weighted_anharmonic_linewidth_percent_of_frequency": 3.3, "cubic_forces_at_classical_thermal_displacements_percent_of_harmonic": 19, "four_phonon_percent_of_heat_carrying_phonons_scattering": 17, "tunnelling_percent_of_conductivity": 13}, "structure": {"cell": {"a": 5.503, "b": 7.476, "c": 5.169}, "sites": [["Tm", "4c", 0.072, 0.25, 0.4791], ["Cr", "4a", 0, 0, 0], ["O", "4c", 0.4578, 0.25, 0.6168], ["O", "8d", 0.1955, 0.5589, 0.6896]], "relaxed_in": "r²SCAN+U (U = 1 eV on Cr)", "starting_structure": "a calculated one from the Materials Project"}, "ground_state": {"method": "r²SCAN+U", "program": "our DFT code", "energy_above_hull_meV_per_atom": 0, "magnetic_order_without_4f_moments": "antiferromagnetic"}, "notes_on_the_results": {"notes": ["The conductivity would be 20% higher without four-phonon scattering, and unchanged in the relaxation-time approximation.", "Our own correction for the longest sound waves, which phono3py's mesh samples poorly, gives 17% of the conductivity.", "The grains' walls are taken to scatter every phonon. The conductivity in grains includes 0.51 W/(m K) of tunnelling, which was calculated again with the walls' scattering added to the modes' widths. The values by axis within one grain include tunnelling.", "Tunnelling isn't calculated again for the mean values without four-phonon scattering and with one isotope of each element, but is held at 0.51 W/(m K).", "By the fitted force constants, the lowest optical mode at Γ is 83 cm⁻¹, moving the atoms mostly along b, with 84% of its kinetic energy on Tm and 11% on O (10% on O2); and the lowest mode of the waves that double the cell, at q = (0, 1/2, 0), is 70 cm⁻¹, moving the atoms mostly along c, with 73% of its kinetic energy on Tm, 14% on O and 13% on Cr. A mode can be low because its atoms are heavy, so these shares needn't show which atom is held most loosely.", "A separate calculation of its harmonic spectrum, by frozen waves, found no imaginary mode at its own wavevectors.", "The remaining notes are on the crystal's structure and ground state.", "Learned potentials relaxed some other structures of this formula and put them higher, and DFT didn't calculate them, so one may still be lower."]}, "run_times": {"this_property": ["Drawing of randomly displaced supercells: 2 s on 4 vCPUs (AMD EPYC).", "Our DFT code, r²SCAN+U single point, 74 runs (spin-polarised): from 16 s (60 atoms, 6 k-points) to 57 s (100 atoms, 6 k-points) on 16 vCPUs, summing to 37 min.", "Our DFT code, PBEsol+U single point (20 atoms, 54 k-points, spin-polarised): 28 s on 4 vCPUs (AMD EPYC).", "Our DFT code, PBEsol+U single point (20 atoms, 200 k-points, spin-polarised): 20 s on 16 vCPUs (AMD EPYC).", "Our DFT code, PBEsol+U relaxation (20 atoms, 54 k-points, spin-polarised, 7 steps): 43 s on 16 vCPUs (AMD EPYC).", "Our DFT code, PBEsol+U single point with band energies, 2 runs (20 atoms, 200 k-points, spin-polarised): 27 s (bands at 56 k-points) and 31 s (bands at 101 k-points) on 16 vCPUs (AMD EPYC).", "Our DFT code, PBEsol+U DFPT permittivity and Born charges with their ground state (20 atoms, 72 k-points, 288-point k-mesh for the field's response in a reduced basis, spin-polarised): 4.2 min on 16 vCPUs (AMD EPYC).", "phono3py and FourPhonon, phonon Boltzmann transport with three-phonon scattering and randomly sampled four-phonon processes, after a fit of force constants to given forces (20 atoms, 315 three-phonon q-points): 6.5 min on 16 vCPUs (AMD EPYC).", "Together these used 13 vCPU-hours."]}}